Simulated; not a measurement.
{"formula": "Sr0.75Ba0.25Cu2Ga", "space_group": "R-3m", "property": "random alloy", "of": {"alloy": "Sr1-xBaxCu2Ga", "x": 0.25}, "method": {"name": "r²SCAN on a special quasirandom cell of 64 atoms, at 0 K and without the entropy of mixing", "program": "The DFT code, and icet 4.0 for the arrangement", "known_error": "We have no test on such alloys, and in our tests on eight alloys of two metals, the mixing energy missed the measured or fitted one by 17 meV per atom on average, and by 48 in Cu–Au."}, "notes": ["Neither end member was found to have moments, and the cell was calculated without spin.", "The cell holds only 4 Ba atoms, so it is a rough stand-in for a random alloy."], "structure": {"cell": {"a": 4.248, "c": 16.268}, "sites": [[{"Sr": 0.75, "Ba": 0.25}, "3a", 0, 0, 0], ["Cu", "6c", 0, 0, 0.1872], ["Ga", "3b", 0, 0, 0.5]], "relaxed_in": "r²SCAN", "starting_structure": "one between the relaxed SrCu2Ga and BaCu2Ga, both begun in the structure of SrCu2Ga, which is a measured one from the Crystallography Open Database"}, "values": {"mixing_energy_meV_per_atom": 2.5, "interaction_parameter_eV_per_shared_site": 0.054, "formation_energy_eV_per_atom": -0.269, "density_g_per_cm3": 5.82, "volume_Å3_per_atom": 21.18, "volume_above_vegards_law_percent": 0.1}, "ground_state": {"method": "r²SCAN", "program": "dft", "energy_above_hull_meV_per_atom": 3}, "notes_on_the_results": {"notes": ["The mixing energy takes the end members on the cell's own k-points, and would be 2.4 meV per atom with them on their usual meshes. In our tests on small cells of metals, the k-points left errors of up to 4 meV per atom in the mixing energy.", "The structure is the supercell's average, in SrCu2Ga's symmetry, and the atoms lie up to 0.19 Å from its sites. A learned potential took the relaxation's first steps, and DFT finished it.", "The formation energy is relative to fcc Sr (ferromagnetic in r²SCAN, unlike the real metal; the moments lower that metal by about 8 meV per Sr atom), bcc Ba, fcc Cu and α-Ga."]}, "run_times": {"this_property": ["r²SCAN single point, 4 runs (4 atoms): from 3 s (500 k-points, light settings) to 8 s (500 k-points, spin-polarised, light settings) on 4 vCPUs, summing to 24 s.", "r²SCAN relaxation, 2 runs (4 atoms): 19 s (500 k-points, 5 steps) and 24 s (2,560 k-points, 6 steps) on 4 vCPUs.", "r²SCAN single point with band energies (4 atoms, 675 k-points, bands at 264 k-points): 16 s on 4 vCPUs (Intel Xeon Platinum 8375C).", "The learned potential PET-MAD, first guess at the structure, which DFT may not use (4 atoms): 9 s on 4 vCPUs (AMD EPYC).", "r²SCAN single point, 4 runs (4 atoms): from 3 s (320 k-points, light settings) to 5 s (320 k-points, spin-polarised, light settings) on 4 vCPUs (AMD EPYC), summing to 16 s.", "r²SCAN single point, 3 runs: from 10 s (4 atoms, 1,536 k-points) to 3.2 min (64 atoms, 96 k-points) on 16 vCPUs, summing to 4.0 min.", "r²SCAN relaxation (4 atoms, 500 k-points, 5 steps): 7 s on 4 vCPUs (AMD EPYC).", "r²SCAN relaxation, 2 runs: 9 s (4 atoms, 2,560 k-points, 5 steps) and 6.3 min (64 atoms, 36 k-points, 4 steps) on 16 vCPUs.", "r²SCAN single point with band energies (4 atoms, 675 k-points, bands at 264 k-points): 14 s on 4 vCPUs (AMD EPYC).", "The learned potential PET-MAD, relaxations of the shaken end members, with the choice of their supercell (64 atoms): 26 s on 4 vCPUs (AMD EPYC).", "icet and the learned potential PET-MAD, search for a special quasirandom structure, and its relaxation to start DFT from (64 atoms): 22 s on 4 vCPUs (AMD EPYC).", "Together these used 3.0 vCPU-hours.", "Its runs, timed or not, include those on its pure end members."]}}